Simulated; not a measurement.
{"formula": "MgSn3", "space_group": "Pm-3m", "property": "Mössbauer parameters", "of": {"nucleus": "119Sn"}, "method": {"name": "r²SCAN", "program": "dft", "known_error": "In our tests its isomer shifts missed 27 measured ones by 0.12 mm/s on average, and its splittings were typically a quarter off, and too large for tin(II)."}, "notes": ["The parameters are for atoms at rest. Velocities are for the γ ray of 23.87 keV. The splitting has the sign of eQVzz, for the excited level's tabulated quadrupole moment Q of −132 mb (Stone, IAEA, INDC(NDS)-0833, 2021).", "The isomer shift is against CaSnO₃ or SnO₂, from the density at the nucleus by a straight line that is fitted to the measured shifts of 27 sites. How well it ranks similar crystals hasn't been tested.", "Spin–orbit coupling is left out, which can move the gradients at and beside Sn. In our tests it moved some heavy elements' by next to nothing, and Bi's in Bi₂Se₃ by over half.", "The remaining notes are on the crystal's structure and ground state.", "r²SCAN puts grey tin, the reference for Sn, about 0.1 eV per atom too far below white tin, the metal (against the real difference in Mehl et al., arXiv:2010.07168). So a metal's formation energy can be about 0.1 eV too high for each Sn atom, as our fit to measured intermetallics also finds, with a wide scatter. That changes its energy above the hull only where elemental Sn is a competing phase."], "structure": {"cell": {"a": 4.672}, "sites": [["Mg", "1a", 0, 0, 0], ["Sn", "3c", 0, 0.5, 0.5]], "relaxed_in": "r²SCAN", "starting_structure": "a calculated one from the Materials Project"}, "values": {"sites": {"Sn": {"isomer_shift_mm_per_s": 2.77, "quadrupole_splitting_mm_per_s": -0.45, "Vzz_1e21_V_per_m2": 5.44, "asymmetry": 0, "Vzz_axis": "along ⟨100⟩"}}}, "ground_state": {"method": "r²SCAN", "program": "dft", "energy_above_hull_meV_per_atom": 186, "magnetic_order": "none"}, "notes_on_the_results": {"notes": ["By Löwdin's projections, Sn's valence shell holds 1.71 s and 2.65 p electrons, of which the p orbital along the axis of Vzz holds 0.75 electrons, and the two across it 0.95 each on average. These counts move charge from anions to cations, so they compare only between sites with like neighbours, and to about 0.03 electron. In our tests an imbalance of under 0.2 electron followed the gradient poorly. In a few test crystals an s electron was worth about +3.6 mm/s of shift, and a p electron −0.4."]}, "run_times": {"this_property": ["r²SCAN single point with electric field gradients, 2 runs (4 atoms): 8 s (4,000 k-points) and 21 s (9,826 k-points) on 4 vCPUs (AMD EPYC).", "r²SCAN single point (4 atoms, 2,000 k-points): 7 s on 4 vCPUs (AMD EPYC).", "Together these used 2.4 vCPU-minutes."]}}